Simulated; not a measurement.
{"material": "amorphous SiO₂/largely crystalline HfO₂ with an oxide layer of 50% Ac and 50% P", "family": "dipole layers between amorphous silica and largely crystalline hafnia", "design": {"dopant": "P", "codopant": "Ac", "share": 50}, "added_cations_1e14_per_cm2": {"Ac": 3.63, "P": 3.63}, "method": "Learned potentials made this structure. NEP89 quenched the two films, and PET-MAD relaxed them, and then, with every mass set to 25 u, melted the middle of the stack at 5000 K, held it at 3200 K for 4.5 ps, cooled it to 1400 K in 9 ps and then to 100 K, and relaxed it. r²SCAN at 500 eV (PAW, Γ point, dipole correction) then relaxed it for up to 12 steps, towards 0.12 eV/Å. Atoms tagged 0 stayed where the potentials put them, and those tagged 2 moved as one body. The undoped stacks' and crystalline oxides' values were calculated beforehand in the DFT code, with the same PAW files. A threshold shift is the vacuum step of a blank, which is the same stack with a layer of HfO₂, less this stack's. In trials with P alone, no chain of bonds joined the silica to the hafnia in 3 of 16 cells. The shift of such a cell is that of two separate faces with the oxide between them, and not of a bonded gate stack.", "check_against_measurements": "This method missed its check: for six elements, differences between mean shifts were 0.32 V off, where 0.25 was allowed and predicting no change gives 0.44. That supports a large change's direction, and not its size. The other quantities are unchecked. No measured shift was compared for Ac. No measured shift was compared for P.", "limits": "There is no silicon channel, gate metal or fixed charge, and the layer was put at the interface by hand. The potentials have no explicit long-range electrostatics. PET-MAD's energies favour large dipoles more than r²SCAN's do, so it probably exaggerates differences between layers. The slab's free faces can set its gap. The melt's height is fixed by an assumed volume for each oxide, which the added thickness mostly repeats.", "note": "This is one small glass. Its step scatters from glass to glass by 0.6 to 1.2 V, depending on the layer, so only the mean of many is a prediction. A state's shares are as the DFT code divides it among the atoms, and another division would give other shares.", "zero_of_the_shifts": "The blank only adds HfO₂ to HfO₂, which should shift nothing, yet its vacuum step lies 0.26 ± 0.05 V from that of the stack with no layer, for an unknown cause. So the zero of these shifts is unsure by about that much, and those from the blank were mostly more negative than the measured ones.", "threshold_shift_of_all_cells_V": {"mean": -0.328, "standard_error": 0.091, "cells": 127, "mean_from_the_stack_with_no_layer": -0.067}, "r2SCAN": {"vacuum_step_hafnia_less_silica_eV": -2.654, "slab_gap_eV": 3.366, "highest_filled_state_shares": {"O": 0.94, "Si": 0.03, "Hf": 0.0, "Ac": 0.03, "P": 0.0}, "lowest_empty_state_shares": {"O": 0.39, "Si": 0.0, "Hf": 0.6, "Ac": 0.0, "P": 0.01}, "threshold_shift_V": 0.977, "largest_force_left_eV_per_angstrom": 0.118, "dopants": {"Ac": {"effective_coordination_number": 5.1, "oxygen_bond_angstrom": 2.491, "share_of_its_oxygens_on_Si": 0.58, "share_of_its_oxygens_on_Hf": 0.21}, "P": {"effective_coordination_number": 3.9, "oxygen_bond_angstrom": 1.542, "share_of_its_oxygens_on_Si": 0.0, "share_of_its_oxygens_on_Hf": 0.69}}, "Si_O_Si_bridges": 44, "oxygens_on_one_Si": 8, "O_O_bonds": 0}, "structure_from_the_learned_potentials": {"cell_angstrom": [10.5, 10.5, 30.0], "elements": "O O O O Si O O Si Si Si O O Si O O O O Si Si O O O O O Si Si O Si O O O O O Si Si Si O Si Si Si Si O O O O O O Si O O O O O O O O O O Si Si Si O O Si O O Si O O O Si O O O Hf O O Hf O O O Hf O O Hf O Hf Hf O O O O Hf Hf Hf O O O Hf Hf O O O O O O O Hf Hf Hf Hf O O Hf Hf O O O O Hf O O Hf Hf O Hf O Hf O O O Hf O O O O O O Hf O O O O O Ac O O Ac O P O Ac P P O O O O O O Ac O P O O O O O", "tags": "010010111110011101101110100110101000000001110010011010100001000001101110212112121222212221121112211222222211111112221111121121121212121222221211111111111111111111111111", "positions_angstrom": [[6.782, 2.084, 7.439], [5.316, 4.872, 11.969], [2.41, 1.189, 8.236], [6.141, 0.869, 5.2], [0.052, 7.42, 11.566], [6.708, 7.78, 6.468], [3.915, 7.191, 12.038], [10.484, 1.331, 11.359], [9.437, 6.248, 9.086], [6.423, 8.75, 12.708], [0.162, 2.923, 11.755], [4.824, 8.987, 5.32], [7.979, 6.825, 6.886], [3.845, 0.413, 10.4], [6.421, 7.388, 11.696], [0.064, 6.954, 10.037], [10.348, 5.186, 8.121], [2.456, 0.364, 9.653], [5.137, 6.432, 11.353], [9.706, 1.882, 7.842], [9.958, 0.642, 12.768], [7.938, 9.285, 12.934], [8.51, 5.375, 10.073], [5.014, 4.557, 7.636], [5.226, 0.794, 11.089], [10.426, 5.354, 6.506], [1.465, 5.712, 6.054], [1.377, 3.382, 12.899], [2.148, 9.328, 9.263], [2.702, 5.34, 8.332], [0.547, 4.567, 13.586], [10.083, 3.88, 5.949], [1.424, 7.141, 12.385], [9.359, 0.531, 8.676], [7.016, 2.098, 5.826], [4.957, 0.007, 5.928], [5.346, 5.989, 5.378], [6.513, 0.741, 8.296], [1.21, 9.049, 7.96], [5.143, 7.518, 5.988], [9.977, 2.309, 6.295], [4.828, 6.142, 9.785], [10.256, 8.992, 14.262], [9.487, 6.652, 12.503], [9.336, 6.486, 6.01], [7.905, 10.429, 8.315], [1.4, 0.903, 10.749], [2.366, 6.455, 7.205], [0.948, 1.643, 5.96], [5.72, 10.05, 11.984], [6.211, 1.108, 9.842], [7.331, 5.355, 7.075], [10.179, 8.988, 11.564], [8.602, 1.874, 5.486], [4.046, 3.649, 9.967], [1.222, 7.476, 7.75], [6.362, 3.542, 5.426], [3.753, 7.246, 6.851], [2.174, 0.802, 6.64], [2.785, 7.809, 13.005], [5.979, 4.816, 6.356], [10.334, 9.829, 8.235], [5.356, 10.391, 7.525], [4.13, 4.898, 8.953], [1.809, 9.721, 6.612], [2.671, 9.384, 13.111], [4.273, 3.613, 11.582], [3.577, 0.885, 5.82], [9.368, 1.04, 10.229], [2.854, 7.176, 14.529], [9.514, 9.541, 12.944], [8.545, 7.534, 8.206], [7.614, 5.768, 22.974], [7.619, 7.184, 19.189], [2.362, 6.888, 23.271], [2.357, 7.545, 21.057], [2.432, 1.944, 21.055], [9.364, 1.636, 23.272], [9.51, 9.682, 20.694], [7.612, 8.295, 22.782], [9.063, 1.858, 21.076], [4.112, 4.304, 24.371], [4.104, 3.047, 22.788], [5.862, 8.26, 24.734], [2.362, 1.639, 23.272], [5.77, 8.298, 14.087], [5.864, 6.886, 23.266], [4.111, 9.553, 24.369], [2.365, 5.454, 24.8], [2.809, 3.87, 12.225], [2.34, 4.543, 20.95], [0.609, 8.294, 22.784], [7.631, 8.559, 20.672], [2.451, 1.137, 19.119], [3.965, 3.458, 20.729], [5.865, 5.452, 24.794], [0.61, 3.045, 22.79], [7.489, 10.017, 19.251], [5.733, 0.526, 19.675], [5.863, 1.636, 23.27], [9.363, 3.009, 24.742], [2.36, 8.261, 24.74], [5.862, 0.2, 24.797], [2.363, 0.202, 24.798], [4.112, 0.522, 22.978], [7.612, 3.044, 22.786], [4.606, 7.509, 18.861], [9.189, 5.811, 19.179], [7.557, 3.313, 20.712], [0.732, 3.42, 20.594], [4.186, 8.388, 20.628], [1.281, 8.617, 16.717], [8.308, 5.579, 14.684], [0.612, 9.55, 24.369], [7.613, 9.549, 24.367], [9.363, 0.199, 24.799], [9.361, 4.414, 20.744], [3.764, 10.238, 19.895], [5.852, 7.093, 21.13], [9.141, 0.716, 19.398], [9.462, 7.063, 21.032], [7.613, 0.52, 22.98], [6.063, 3.22, 17.703], [5.915, 6.025, 19.331], [9.362, 8.258, 24.737], [0.531, 8.312, 20.717], [4.946, 4.711, 18.137], [7.614, 4.302, 24.367], [5.721, 4.474, 20.756], [9.361, 5.452, 24.796], [7.35, 2.043, 18.962], [0.613, 4.301, 24.373], [0.474, 1.657, 19.368], [5.861, 3.012, 24.738], [5.879, 9.564, 21.058], [0.613, 0.518, 22.979], [0.614, 5.766, 22.98], [2.361, 3.011, 24.744], [9.364, 6.885, 23.267], [4.104, 8.296, 22.784], [2.312, 3.282, 18.619], [4.111, 5.77, 22.979], [5.966, 1.886, 21.194], [10.489, 7.672, 18.704], [0.444, 6.456, 14.996], [9.033, 5.787, 17.024], [5.086, 2.022, 16.358], [1.613, 0.102, 14.771], [6.646, 6.412, 16.488], [1.327, 4.024, 17.607], [5.305, 10.388, 17.624], [8.549, 4.654, 12.245], [7.795, 5.469, 16.117], [0.505, 8.97, 17.955], [1.74, 2.106, 13.751], [0.632, 3.04, 16.735], [4.222, 10.289, 15.385], [4.492, 2.155, 19.12], [2.971, 0.833, 17.16], [9.911, 10.016, 17.743], [4.672, 7.807, 16.024], [5.031, 2.208, 11.934], [4.432, 0.651, 16.616], [1.404, 9.556, 19.125], [7.294, 4.003, 16.328], [0.338, 4.585, 18.781], [1.855, 5.26, 16.9], [7.521, 4.617, 18.986]]}, "structure_after_r2SCAN": {"cell_angstrom": [10.5, 10.5, 30.0], "elements": "O O O O Si O O Si Si Si O O Si O O O O Si Si O O O O O Si Si O Si O O O O O Si Si Si O Si Si Si Si O O O O O O Si O O O O O O O O O O Si Si Si O O Si O O Si O O O Si O O O Hf O O Hf O O O Hf O O Hf O Hf Hf O O O O Hf Hf Hf O O O Hf Hf O O O O O O O Hf Hf Hf Hf O O Hf Hf O O O O Hf O O Hf Hf O Hf O Hf O O O Hf O O O O O O Hf O O O O O Ac O O Ac O P O Ac P P O O O O O O Ac O P O O O O O", "tags": "010010111110011101101110100110101000000001110010011010100001000001101110212112121222212221121112211222222211111112221111121121121212121222221211111111111111111111111111", "positions_angstrom": [[6.782, 2.084, 7.439], [5.261, 4.937, 11.972], [2.41, 1.189, 8.236], [6.141, 0.869, 5.2], [0.019, 7.468, 11.512], [6.708, 7.78, 6.468], [3.895, 7.276, 11.958], [10.489, 1.382, 11.307], [9.424, 6.249, 9.067], [6.438, 8.804, 12.624], [0.143, 2.977, 11.649], [4.824, 8.987, 5.32], [7.979, 6.825, 6.886], [3.846, 0.435, 10.373], [6.408, 7.448, 11.617], [0.046, 6.959, 10.005], [10.348, 5.186, 8.121], [2.455, 0.365, 9.646], [5.117, 6.488, 11.313], [9.706, 1.882, 7.842], [9.992, 0.699, 12.726], [7.938, 9.383, 12.817], [8.468, 5.397, 10.03], [5.014, 4.557, 7.636], [5.202, 0.848, 11.077], [10.426, 5.354, 6.506], [1.465, 5.712, 6.054], [1.31, 3.498, 12.798], [2.147, 9.327, 9.261], [2.702, 5.34, 8.332], [0.402, 4.651, 13.442], [10.083, 3.88, 5.949], [1.398, 7.195, 12.314], [9.359, 0.531, 8.676], [7.016, 2.098, 5.826], [4.957, 0.007, 5.928], [5.346, 5.989, 5.378], [6.513, 0.741, 8.296], [1.21, 9.049, 7.96], [5.143, 7.518, 5.988], [9.977, 2.309, 6.295], [4.829, 6.154, 9.753], [10.227, 9.06, 14.191], [9.451, 6.758, 12.484], [9.336, 6.486, 6.01], [7.905, 10.429, 8.315], [1.401, 0.943, 10.716], [2.366, 6.455, 7.205], [0.948, 1.643, 5.96], [5.691, 10.109, 11.974], [6.203, 1.154, 9.835], [7.331, 5.355, 7.075], [10.174, 9.043, 11.482], [8.602, 1.874, 5.486], [4.054, 3.648, 9.954], [1.222, 7.476, 7.75], [6.362, 3.542, 5.426], [3.753, 7.246, 6.851], [2.174, 0.802, 6.64], [2.751, 7.932, 12.883], [5.979, 4.816, 6.356], [10.334, 9.829, 8.235], [5.356, 10.391, 7.525], [4.13, 4.898, 8.953], [1.809, 9.721, 6.612], [2.611, 9.505, 12.899], [4.231, 3.671, 11.572], [3.577, 0.885, 5.82], [9.351, 1.044, 10.22], [2.818, 7.36, 14.424], [9.513, 9.605, 12.859], [8.545, 7.534, 8.206], [7.686, 5.936, 22.761], [7.726, 7.307, 19.027], [2.434, 7.055, 23.058], [2.424, 7.671, 20.886], [2.552, 2.112, 20.855], [9.436, 1.804, 23.059], [9.583, 9.808, 20.471], [7.684, 8.462, 22.569], [9.061, 1.951, 20.865], [4.184, 4.472, 24.158], [4.176, 3.215, 22.574], [5.935, 8.428, 24.52], [2.434, 1.806, 23.059], [5.847, 8.321, 14.022], [5.936, 7.054, 23.052], [4.184, 9.721, 24.156], [2.437, 5.621, 24.587], [2.752, 3.992, 12.15], [2.443, 4.692, 20.664], [0.682, 8.462, 22.571], [7.718, 8.696, 20.46], [2.5, 1.208, 18.943], [4.102, 3.632, 20.419], [5.938, 5.62, 24.581], [0.683, 3.212, 22.576], [7.554, 10.136, 19.045], [5.79, 0.626, 19.477], [5.936, 1.804, 23.057], [9.436, 3.176, 24.529], [2.432, 8.428, 24.527], [5.935, 0.368, 24.584], [2.436, 0.37, 24.585], [4.184, 0.689, 22.765], [7.684, 3.212, 22.573], [4.644, 7.608, 18.666], [9.258, 5.901, 18.99], [7.627, 3.457, 20.513], [0.859, 3.545, 20.364], [4.249, 8.495, 20.423], [1.377, 8.682, 16.555], [8.052, 5.838, 14.624], [0.685, 9.717, 24.156], [7.686, 9.716, 24.154], [9.436, 0.367, 24.586], [9.448, 4.531, 20.573], [3.828, 10.331, 19.725], [5.922, 7.227, 20.913], [9.197, 0.852, 19.165], [9.544, 7.198, 20.86], [7.686, 0.687, 22.767], [6.028, 3.291, 17.563], [5.995, 6.163, 19.107], [9.434, 8.425, 24.524], [0.595, 8.443, 20.516], [4.858, 4.668, 18.302], [7.687, 4.47, 24.154], [5.858, 4.63, 20.674], [9.434, 5.619, 24.583], [7.36, 2.163, 18.742], [0.686, 4.469, 24.16], [0.549, 1.683, 19.313], [5.934, 3.18, 24.525], [5.951, 9.677, 20.857], [0.686, 0.686, 22.766], [0.687, 5.934, 22.767], [2.434, 3.179, 24.531], [9.437, 7.053, 23.054], [4.176, 8.464, 22.571], [2.274, 3.29, 18.389], [4.184, 5.938, 22.766], [6.011, 2.021, 20.98], [10.569, 7.749, 18.522], [0.364, 6.603, 14.81], [9.005, 5.879, 16.884], [5.075, 2.166, 16.172], [1.598, 0.226, 14.631], [6.534, 6.392, 16.694], [1.218, 3.904, 17.345], [5.361, 10.522, 17.419], [8.485, 4.717, 12.21], [7.7, 5.579, 16.067], [0.587, 9.047, 17.768], [1.705, 2.282, 13.716], [0.475, 2.8, 16.678], [4.26, 10.433, 15.176], [4.524, 2.21, 18.912], [3.013, 0.908, 16.994], [9.993, 10.09, 17.572], [4.64, 7.965, 15.895], [4.97, 2.254, 11.935], [4.465, 0.772, 16.411], [1.492, 9.632, 18.935], [7.265, 4.084, 16.207], [0.309, 4.575, 18.537], [1.719, 5.061, 16.527], [7.576, 4.733, 18.822]]}, "run_times": ["melt and quench of 2 cells with the learned potential PET-MAD, 64 runs (168 atoms): 2,144 to 7,727 s each on 4 vCPUs (AMD EPYC, Intel Xeon).", "r²SCAN relaxation, 127 runs (168 atoms): 392 to 2,006 s each on 16 vCPUs (AMD EPYC, Intel Xeon).", "HSE06 single point, 4 runs (168 atoms): 931 to 1,715 s each on 16 vCPUs (AMD EPYC, Intel Xeon)."]}